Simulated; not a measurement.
{"formula": "LaAg5F8", "space_group": "I-4m2", "property": "spin–orbit splittings at the band edges", "method": {"name": "r²SCAN with spin–orbit coupling", "program": "dft", "known_error": "In our tests on 11 semiconductors with no atom heavier than tellurium, r²SCAN's split-off energies were typically 5% under the measured ones (in Carrier and Wei, arXiv:cond-mat/0403409), while its gaps are usually too narrow, and its spin splittings have had only one test against measurement (Sakano et al., arXiv:1205.3005)."}, "notes": ["The bands, and so the gap, were made self-consistent with spin–orbit coupling, with no atom moved.", "Coordinates of k are in the reciprocal axes of the conventional cell.", "The remaining notes are on the crystal's structure and ground state.", "r²SCAN puts Cu's and Ag's filled d levels too high, so such a compound's gap is typically 1 to 2 eV too narrow, and can close."], "structure": {"cell": {"a": 7.572, "c": 7.46}, "sites": [["Ag", "2a", 0, 0, 0], ["Ag", "8i", 0.2474, 0, 0.3272], ["La", "2c", 0, 0.5, 0.25], ["F", "8i", 0.2014, 0, 0.6492], ["F", "8i", 0.3133, 0, 0.0197]], "relaxed_in": "r²SCAN", "starting_structure": "a calculated one from the Alexandria database"}, "values": {"r²SCAN_gap_without_the_coupling_eV": 1.29, "r²SCAN_gap_with_the_coupling_eV": 1.24, "valence_top_at": "near k = (0.5, 0.5, 0.44)", "conduction_bottom_at": "Γ", "valence_spin_splitting_meV": 10, "conduction_spin_splitting_meV": 0, "conduction_spin_splitting_coefficient_α_eV_Å": "under 0.05"}, "ground_state": {"method": "r²SCAN", "program": "dft", "energy_above_hull_meV_per_atom": 41, "magnetic_order": "none"}, "notes_on_the_results": {"notes": ["Without the coupling, neither edge is a threefold level that lies clear of the other bands, so no split-off energy is given.", "Spins at the valence edge: the band's two branches lie 10 meV apart, with their spins along [0 0 1]. The edge is a valley away from the k-points at which time reversal makes them meet, so it has no linear coefficient.", "Spins at the conduction edge: the band's two branches lie within 1 meV of each other. Near Γ they have no splitting that is linear in k, or one with a coefficient under 0.05 eV Å. The fit gives about 0.007, which is too small to be resolved here."]}, "run_times": {"this_property": ["r²SCAN+SOC single point with band energies (14 atoms, 45 k-points, with a search for the band edges over many further k-points): 47 s on 16 vCPUs (AMD EPYC)."]}}